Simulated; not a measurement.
{"formula": "C34H20F4O2", "space_group": "P-1", "property": "band gap under pressure", "method": {"name": "r²SCAN+rVV10, from cells of slightly less and more volume with the shape and atoms relaxed, at 0 K", "program": "dft", "known_error": "In our tests of r²SCAN on nine mostly stiff crystals without moments, the gap's dE/d ln V was on average 1.0 eV from the measured one and its dE/dP 7 meV per GPa, though a soft crystal's error per GPa can be many times that."}, "notes": ["Its molecules, chains or layers are only weakly bound to one another, so the modulus, and any slope per GPa, is rough."], "caution": "Some of these results are doubtful; see the notes after them.", "structure": {"cell": {"a": 6.023, "b": 9.164, "c": 11.481, "alpha": 65.84, "beta": 87.04, "gamma": 88.38}, "sites": [["C", "2i", 0.0204, 0.2217, 0.4009], ["C", "2i", 0.0277, 0.1363, 0.2262], ["C", "2i", 0.0413, 0.6028, 0.1497], ["C", "2i", 0.0735, 0.6801, 0.2306], ["C", "2i", 0.0808, 0.3432, 0.6614], ["C", "2i", 0.129, 0.2084, 0.2944], ["C", "2i", 0.128, 0.2941, 0.4747], ["C", "2i", 0.1854, 0.9222, 0.7349], ["C", "2i", 0.1968, 0.8365, 0.5649], ["C", "2i", 0.1973, 0.6126, 0.054], ["C", "2i", 0.2661, 0.7719, 0.21], ["C", "2i", 0.2703, 0.429, 0.6307], ["C", "2i", 0.3008, 0.9083, 0.6329], ["C", "2i", 0.3182, 0.3794, 0.441], ["C", "2i", 0.3863, 0.7023, 0.0385], ["C", "2i", 0.4038, 0.4537, 0.5174], ["C", "2i", 0.4232, 0.7838, 0.1136], ["H", "2i", 0.1042, 0.4703, 0.8362], ["H", "2i", 0.1118, 0.1247, 0.1448], ["H", "2i", 0.1768, 0.5498, 0.9935], ["H", "2i", 0.2849, 0.8244, 0.4847], ["H", "2i", 0.2958, 0.2535, 0.2642], ["H", "2i", 0.2959, 0.832, 0.2714], ["H", "2i", 0.3174, 0.4823, 0.6938], ["H", "2i", 0.3995, 0.3958, 0.3504], ["H", "2i", 0.4681, 0.9542, 0.6071], ["H", "2i", 0.4268, 0.1473, 0.9016], ["O", "2i", 0.0091, 0.2714, 0.586], ["F", "2i", 0.2836, 0.9966, 0.7985], ["F", "2i", 0.4596, 0.2906, 0.0537]], "relaxed_in": "r²SCAN+rVV10", "starting_structure": "a measured one from the Crystallography Open Database"}, "values": {"gap_slope_with_pressure_meV_per_GPa": -70.8, "gap_slope_with_log_volume_eV": 0.9, "least_direct_gap_slope_with_log_volume_eV": 0.96, "hydrostatic_bulk_modulus_GPa": 12.7}, "ground_state": {"method": "r²SCAN+rVV10", "program": "dft", "energy_above_hull_meV_per_atom": 255, "band_gap_eV": 1.16, "magnetic_order": "none"}, "notes_on_the_results": {"notes": ["With 2% less and more volume (steps of 0.02 in ln V), and the shape and atoms relaxed, the pressure changes by +0.28 and −0.23 GPa, which is a bulk modulus of 12.7 GPa. Each 1% of volume changes a by 0.21%, b by 0.39% and c by 0.23%, and the angles too.", "The r²SCAN+rVV10 gap changes by −19 meV when squeezed and by +17 meV when stretched, so dE/d ln V is 0.90 eV and dE/dP is −70.8 meV per GPa.", "The least direct gap changes by −20 meV when squeezed and by +18 meV when stretched, so its dE/d ln V is 0.96 eV and its dE/dP is −75.4 meV per GPa.", "A slope of under 1 eV in the volume is within the method's error, so even its sign is unsure.", "The remaining notes are on the crystal's structure and ground state.", "In our tests on crystals of molecules, so narrow a gap in r²SCAN+rVV10 was typically 25 to 40% narrower than HSE06's, which may itself be too narrow."]}, "run_times": {"this_property": ["r²SCAN+rVV10 relaxation in a fixed cell, 11 runs (60 atoms, 72 k-points): from 49 s (2 steps) to 3.8 min (8 steps) on 16 vCPUs (Intel Xeon), summing to 23 min.", "r²SCAN+rVV10 single point with band energies, 3 runs (60 atoms, 24 k-points): from 22 s (bands at 45 k-points) to 40 s (bands at 80 k-points) on 16 vCPUs (Intel Xeon), summing to 95 s.", "Together these used 6.6 vCPU-hours."]}}